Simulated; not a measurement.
{"fragment": "Al(C2H5)Br", "formula": "AlC2H5Br", "face": "Al₃Ta(110)", "about": "Part of a network of reactions for the thermal atomic layer deposition of Al3Ta on itself. The slab was cut from the crystal at rev-vdW-DF2's lattice (a = 3.846, c = 8.550 Å), and is 8.1 Å thick, with its lowest 57% of atoms held and Al outermost. In rev-vdW-DF2 it had the lowest surface energy of 23 endings of 9 low-index faces that aren't polar, each in its smallest cell, at chemical potentials midway between those of the film's equilibria with its two neighbouring solids. In rev-vdW-DF2's tests of this slab with Cl, CO and an adatom, a finer k-mesh than the energies' moved an energy of adsorption by up to 0.01 eV (0.7%), a wider cell (where the site was the same) by 0.01 eV (0.6%), and more held layers by 0.04 eV (2.3%), where the percentages are of those energies' mean size.", "method": "Plane-wave PAW DFT. rev-vdW-DF2 made the structures and vibrations, from starts that learned potentials proposed, and r²SCAN+rVV10, optB88-vdW and RPBE are single points on those structures. optB88-vdW is close kin to rev-vdW-DF2, so their agreement shows little, and RPBE has no dispersion, so it binds large fragments too weakly. A star marks what is adsorbed. Each fragment is alone in its cell on a clean face, where a film that grows is crowded and rough. Energies are electronic, with no zero-point energy unless they say so. The slab is Al66Ta18, with its lowest 48 atoms held, in a cell of 1.40 nm² by 25 Å, with a dipole correction. Its k-mesh is 2×2 shifted for structures and 3×3 for energies, which are extrapolated from a Gaussian smearing of 0.2 eV. Each energy had a search for lower electronic states. rev-vdW-DF2's also tested for a magnet, and the other methods have spin only where it found one. Free molecules and solids were relaxed in rev-vdW-DF2 too, in cells and meshes of their own, and each method has one cutoff for them and the slab. Atoms count as bonded within 1.22 times the sum of their covalent radii plus 0.1 Å, and hollows of different stacking aren't told apart. Wavenumbers are with the slab held still, so by the reduced mass the stretch of a bond to one of its atoms is too low, by up to about half where that atom is much the lighter.", "search": "The learned potential PET-MAD relaxed 112 starts, which were made by docking it at random sites. It then tried 64 changes to the lowest. Another learned potential relaxed 144 more starts. DFT relaxed 5 of the proposed structures.", "known_errors": ["Against 9 binding energies of H, O and small molecules on Ru, Rh and Ir, derived from measurements, the mean absolute error was 0.33 eV (29% of the mean size) in rev-vdW-DF2, 0.49 (43%) in r²SCAN+rVV10, 0.33 (29%) in optB88-vdW and 0.29 (25%) in RPBE. In rev-vdW-DF2, all of them were too strong. RPBE's error is mostly that of NH₃ and two alkanes, which it binds too weakly or not at all. In rev-vdW-DF2, 7 differences between them of over 0.2 eV (0.61 on average) were 25% off, and 100% had the right sign. So rev-vdW-DF2 missed our pass mark (0.2 eV and 25%, with differences under 50% off and 85% right in sign). Trends between faces are barely tested. No measured case had a halogen, a precursor or a large ligand, or was on Mo or a compound.", "In all 26 whole reactions that were checked against tabulated enthalpies (of metal halides, carbonyls and RuO₄), all four methods put the way from the gaseous precursor to the film too far uphill, by a mean 1.6 to 1.9 eV a molecule (47% to 57% of the mean size). Their spread doesn't show this error, and how it's shared among the steps is unknown.", "A random 75 early fragments were searched again, about three times as hard and from another seed. In rev-vdW-DF2 that found a state over 0.1 eV lower (3% of a mean formation energy) in 6 of them, by at most 0.8 eV. The larger ones among them had had about 50 to 65 starts on PET-MAD, where later ones have 112."], "first_starts_that_became_something_else_on_PET-MAD": {"Al(C2H5)* + Br*": 1}, "formation_energy_eV": {"reaction": "Al(solid) + HBr(g) + 2 CH4(g) → Al(C2H5)Br* + 2 H2(g)", "rev-vdW-DF2": -0.79, "r²SCAN+rVV10": -0.74, "optB88-vdW": -0.94, "RPBE": 0.08, "range": "1.02 eV, 160% of their mean size (0.20 eV without RPBE)", "signs": "differ, but only by RPBE's"}, "in_rev-vdW-DF2": {"bonded": "Al to 4 Al and 1 Ta; Br to 1 Al", "bonds_to_the_slab_Å": {"Al1–Ta(s)": [2.69], "Al1–Al(s)": [2.93, 2.95, 3.0, 3.02], "Br2–Al(s)": [2.58]}, "own_bonds_Å": {"Al1–Br2": 2.53, "Al1–C3": 1.99, "C3–H4": 1.1, "C3–H5": 1.11, "C3–C6": 1.54, "C6–H7": 1.1, "C6–H8": 1.1, "C6–H9": 1.1}, "bader_charge_e": -0.3, "bader_charges_e": {"Al1": 1.24, "Br2": -0.82, "C3": -0.66, "H4": -0.01, "H5": -0.03, "C6": 0.03, "H7": -0.03, "H8": -0.01, "H9": -0.01}, "work_function_eV": {"clean": 4.01, "with_it": 4.08}, "d_band_centre_of_the_bonded_atoms_when_clean_eV": 0.47, "largest_move_of_a_slab_atom_Å": 0.11, "poses_and_their_eV_above_it_on_the_structures_mesh": [["Al to 4 Al and 1 Ta; Br to 1 Al", 0.0], ["Al to 4 Al and 1 Ta; Br to 1 Al", 0.02], ["Al to 4 Al and 1 Ta; Br to 1 Al", 0.05]], "structure_Å": "Al1 0.00 0.00 1.46; Br2 1.50 1.68 2.61; C3 -1.02 -0.70 3.02; H4 -0.32 -0.76 3.86; H5 -1.36 -1.73 2.82; C6 -2.23 0.18 3.39; H7 -2.97 0.22 2.57; H8 -2.75 -0.20 4.28; H9 -1.93 1.22 3.61; Ta(s) 0.13 0.00 -1.22; Al(s) 1.52 -2.18 0.01; Al(s) -1.26 2.17 -0.04; Al(s) -1.25 -2.20 -0.05; Al(s) 1.55 2.18 0.08"}, "run_times": ["a search for a fragment's poses with the learned potential PET-MAD (93 atoms): 792 s on 16 vCPUs (Intel Xeon).", "relaxations with a learned potential, and not DFT (93 atoms): 22 s on one shared H100.", "rev-vdW-DF2 relaxation of a slab, 6 runs (84 to 93 atoms): 35 to 1,109 s each on 16 vCPUs (AMD EPYC, Intel Xeon).", "rev-vdW-DF2 single point on a slab, with a search for lower electronic states, 3 runs (84 to 93 atoms): 18 to 240 s each on 16 vCPUs (AMD EPYC).", "r²SCAN+rVV10 single point on a slab, with a search for lower electronic states, 2 runs (84 to 93 atoms): 123 to 126 s each on 16 vCPUs (AMD EPYC).", "optB88-vdW single point on a slab, with a search for lower electronic states, 2 runs (84 to 93 atoms): 29 to 219 s each on 16 vCPUs (AMD EPYC, Intel Xeon).", "RPBE single point on a slab, with a search for lower electronic states, 2 runs (84 to 93 atoms): 28 to 40 s each on 16 vCPUs (AMD EPYC).", "rev-vdW-DF2 force constants of an adsorbate by finite differences in the DFT code, 2 runs (93 atoms): 638 to 727 s each on 16 vCPUs (AMD EPYC, Intel Xeon)."]}